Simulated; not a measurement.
{"formula": "CdSO4", "space_group": "Pmn2_1", "property": "relaxed structure and ground state", "method": {"name": "BLYP", "program": "dft", "in_general": "The crystal is relaxed with density functional theory in a plane-wave PAW code, using BLYP, a GGA functional, with spin. DFT starts from a learned potential's guess (PET-MAD or PET-OMat) where that lies near the starting structure, and from the starting structure too where the guess goes far. A few collinear magnetic orders are tried wherever a moment survives, and the relaxation keeps the starting symmetry unless such an order lowers it. All this is at 0 K, for perfectly ordered crystals, without zero-point energy, spin–orbit coupling, a Hubbard U or long-range dispersion forces.", "caveats": ["This is the usual orthorhombic CdSO₄. We have no sound structure of the trigonal form that has also been reported."]}, "values": {"volume_Å3_per_atom": 13.58, "density_g_per_cm3": 4.25, "formation_energy_eV_per_atom": -1.259, "band_gap_eV": 2.85, "least_direct_gap_eV": 2.98, "magnetic_order": "none"}, "structure": {"cell": {"a": 6.602, "b": 4.955, "c": 4.983}, "sites": [["Cd", "2a", 0, 0.1207, 0], ["S", "2a", 0, 0.675, 0.4541], ["O", "2a", 0, 0.3831, 0.3854], ["O", "2a", 0, 0.7067, 0.7516], ["O", "4b", 0.1815, 0.8166, 0.3289]], "relaxed_in": "BLYP", "starting_structure": "a measured one from the Crystallography Open Database", "before_relaxation": {"space_group": "Pmn2_1", "cell": {"a": 6.558, "b": 4.698, "c": 4.719}, "sites": [["Cd", "2a", 0, 0.1416, 0], ["S", "2a", 0, 0.6657, 0.4806], ["O", "2a", 0, 0.36, 0.4203], ["O", "2a", 0, 0.7009, 0.7921], ["O", "4b", 0.1798, 0.8052, 0.3513]]}}, "measured": ["Measured at an unlisted temperature: a = 6.558 Å, b = 4.698 Å and c = 4.719 Å (Zeitschrift für Kristallographie 153, 121, 1980; COD 8103529). The relaxed volume is 12.1% larger. In the measured cell, the relaxed fractional coordinates put every atom within 0.16 Å of its measured place."], "notes_on_the_results": {"notes": ["Relaxed CdSO₄: space group Pmn2_1, 12 atoms in the primitive cell, 13.58 Å³ per atom, 4.25 g/cm³", "Neighbours: Cd has 6 O at 2.29 to 2.53 Å. S has 4 O (2 at 1.49 and 2 at 1.52 Å). O1 has 1 S at 1.49 Å and 1 Cd at 2.32 Å (S–O–Cd 137°). O2 has 1 S at 1.49 Å and 1 Cd at 2.40 Å (S–O–Cd 127°). O3 has 1 S at 1.52 Å and 2 Cd at 2.29 and 2.53 Å.", "Formation energy: −1.259 eV per atom, from hcp Cd (space group P6_3/mmc), orthorhombic S₈ (space group Fddd) and O₂ molecules.", "Magnetism: no moments survive from a start with parallel spins.", "Band gap (BLYP): 2.85 eV, indirect, from the zone-boundary point k = (0, 0.5, 0) to Γ. The least direct gap is 2.98 eV, at Γ. Here k is in the reciprocal axes of the conventional cell."]}, "run_times": {"this_calculation": ["BLYP single point, 2 runs (12 atoms): 10 s (240 k-points) and 11 s (72 k-points, spin-polarised) on 4 vCPUs (AMD EPYC).", "BLYP relaxation (12 atoms, 72 k-points, 9 steps): 15 s on 4 vCPUs (AMD EPYC).", "BLYP single point with band energies, 2 runs (12 atoms, 72 k-points): 6 s (bands at 15 k-points) and 13 s (bands at 102 k-points) on 4 vCPUs (AMD EPYC).", "Together these used 3.7 vCPU-minutes."]}}